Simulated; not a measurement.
{"series": "Capture at the levels of W_Ga in wurtzite GaN", "what_changes": "the charge", "about": "These values are gathered from the members' own records, and the series may have further members that aren't given here. A pair of members is compared in the methods that have both. The methods disagree on it if two put it in opposite orders, each by more than any stated margin, and it's otherwise too close to tell if one is within that margin. Signs are counted likewise. A percentage is null where the mean size is within the margin. Agreement between methods doesn't show that they're right.", "quantities": [{"quantity": "the level above the valence band, in eV", "methods_and_checks": ["DFT, in supercells of 120 to 224 sites, with the screened hybrid HSE06, r²SCAN with 1/ε∞ of exact exchange (DD-r²SCAN), the middle-range hybrid HISS and plain r²SCAN. Each has its own band edges and its own curves, along the line between the two charges' minima. A small v is a vacancy. HSE06's levels passed their lab check, missing 55 measured ones, mostly in Si, Ge and GaN, by 0.13 eV on average (10% of the gap), while HISS's and r²SCAN's failed it. HSE06's differences within a host missed by 0.14 eV, nearly their own mean size, its only three in oxides were about 0.4 eV too shallow, and no gate oxide or silicon nitride was checked."], "members": [{"member": "(+3/+2)", "HSE06": 1.47, "DD-r²SCAN": 1.64, "HISS": 1.69, "r²SCAN": 1.02}, {"member": "(+2/+1)", "HSE06": 1.91, "DD-r²SCAN": 2.03, "HISS": 2.13, "r²SCAN": 1.42}], "agreement": {"margin": 0.03, "all methods": {"on_each_member's_sign": {"disagree": 0}, "on_each_pair's_order": {"disagree": 0}}, "DD-r²SCAN against HSE06": {"on_each_member's_sign": {"disagree": 0}, "on_each_pair's_order": {"disagree": 0}, "mean_difference": 0.145, "mean_absolute_difference_as_percent_of_the_mean_size": 8.6, "mean_absolute_difference_in_changes_between_members_as_percent_of_their_mean_size": 11.4}, "HISS against HSE06": {"on_each_member's_sign": {"disagree": 0}, "on_each_pair's_order": {"disagree": 0}, "mean_difference": 0.22, "mean_absolute_difference_as_percent_of_the_mean_size": 13.0, "mean_absolute_difference_in_changes_between_members_as_percent_of_their_mean_size": 0.0}, "r²SCAN against HSE06": {"on_each_member's_sign": {"disagree": 0}, "on_each_pair's_order": {"disagree": 0}, "mean_difference": -0.47, "mean_absolute_difference_as_percent_of_the_mean_size": 27.8, "mean_absolute_difference_in_changes_between_members_as_percent_of_their_mean_size": 9.1}}}, {"quantity": "the mean of the two charges' relaxation energies, in eV", "methods_and_checks": ["DFT, in supercells of 120 to 224 sites, with the screened hybrid HSE06, r²SCAN with 1/ε∞ of exact exchange (DD-r²SCAN), the middle-range hybrid HISS and plain r²SCAN. Each has its own band edges and its own curves, along the line between the two charges' minima. A small v is a vacancy. These missed their lab check: 20 in HSE06, mostly in GaN, were too large by 0.17 eV on average (53% of their mean), as an offset and not a factor, though changes within a host were good to 28%."], "members": [{"member": "(+3/+2)", "HSE06": 0.65, "DD-r²SCAN": 0.67, "HISS": 0.73, "r²SCAN": 0.59}, {"member": "(+2/+1)", "DD-r²SCAN": 0.65, "HISS": 0.71}]}, {"quantity": "the classical barrier to capturing an electron, in eV, where the level is in the gap and the curves give one under 2.5", "methods_and_checks": ["DFT, in supercells of 120 to 224 sites, with the screened hybrid HSE06, r²SCAN with 1/ε∞ of exact exchange (DD-r²SCAN), the middle-range hybrid HISS and plain r²SCAN. Each has its own band edges and its own curves, along the line between the two charges' minima. A small v is a vacancy. These missed their lab check: half of 16 in HSE06 were 0.12 to 2.3 eV where the measured activation energy is under 0.09, so a high one doesn't show that the real capture is slow."], "members": [{"member": "(+3/+2)", "note": "HSE06's, DD-r²SCAN's, HISS's and r²SCAN's rest on an extended curve."}, {"member": "(+2/+1)", "r²SCAN": 0.07}]}, {"quantity": "the classical barrier to capturing a hole, in eV, where the level is in the gap and the curves give one under 2.5", "methods_and_checks": ["DFT, in supercells of 120 to 224 sites, with the screened hybrid HSE06, r²SCAN with 1/ε∞ of exact exchange (DD-r²SCAN), the middle-range hybrid HISS and plain r²SCAN. Each has its own band edges and its own curves, along the line between the two charges' minima. A small v is a vacancy. These missed their lab check: half of 16 in HSE06 were 0.12 to 2.3 eV where the measured activation energy is under 0.09, so a high one doesn't show that the real capture is slow."], "members": [{"member": "(+3/+2)", "r²SCAN": 0.08}, {"member": "(+2/+1)", "note": "HSE06's, DD-r²SCAN's, HISS's and r²SCAN's rest on an extended curve."}]}]}